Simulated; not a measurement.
{"series": "recombinative desorption, as the site changes (reaction: F* + H* → HF(g); crystal: Si; face: (001)-2×1; cover of the other sites: H; site's atoms: Si and Ge)", "what_changes": "the site", "about": "These values are gathered from the members' own records, and the series may have further members that aren't given here. A pair of members is compared in the methods that have both. The methods disagree on it if two put it in opposite orders, each by more than any stated margin, and it's otherwise too close to tell if one is within that margin. Signs are counted likewise. A percentage is null where the mean size is within the margin. Agreement between methods doesn't show that they're right.", "quantities": [{"quantity": "the barrier from the lowest earlier minimum on the surface to the saddle, in eV", "methods_and_checks": ["Plane-wave PAW DFT on slabs in VASP 6.6.1, with no zero-point terms. A learned potential proposed the structures, r²SCAN+rVV10 converged them, and any other method is a single point on those. This sort of step missed our check against measurements. Against 6 measured barriers to the desorption of H₂ from Si, Ge and diamond, and of HCl and HBr from Ge, with zero-point terms added and the lowest of our mechanisms for each, r²SCAN+rVV10 was off by 0.33 eV on average (15% of their mean size), and too high in 4. On the same structures the error was 0.34 eV (15%) in HSE06-D3(BJ), 0.43 eV (19%) in rev-vdW-DF2, 0.49 eV (21%) in RPBE. Of 8 differences over 0.3 eV between those cases, r²SCAN+rVV10 had the right sign in 8, and was off by 0.63 eV (39%) on average. Most of the references rest on desorption peaks with an assumed prefactor, and are uncertain by about 15%. The largest misses, on diamond, are each for one mechanism. These checks, and any counts of repeated searches, are from calculations in our DFT code, another code. On our DFT code's structures for 81 cases, VASP's barriers and energies differed from that code's by a mean 0.016 eV in r²SCAN+rVV10 (1.4% of their mean size), by 0.009 eV or less in HSE06-D3(BJ) and RPBE (under 1%), and by 0.031 eV in rev-vdW-DF2 (3%). In the 38 quickest of 64 cases that were repeated whole, r²SCAN+rVV10's values differed by a median 0.013 eV (1%). But three of those searches ended with another path or site, and had values up to fourfold, or 1.5 eV, apart. RPBE has no dispersion term, so can put a state that dispersion binds, as it does a large adsorbed molecule, far too high. The methods' agreement is therefore also counted without it. A value “on a cluster” is a hybrid's on the slab, corrected to the named method on a cluster that is cut from it, and so isn't independent of that hybrid's."], "members": [{"member": "at facing atoms of two dimer rows (Si–F and Ge–H)", "note": "Its own record lists a doubt.", "r²SCAN+rVV10": 2.97, "HSE06-D3(BJ)": 2.98, "rev-vdW-DF2": 2.61, "RPBE": 2.71, "ωB97M-V on a cluster": 3.16}, {"member": "at neighbouring atoms of two dimers in one row (Si–F and Ge–H)", "note": "Its own record lists a doubt. Its saddle is very loose, or another motion's.", "r²SCAN+rVV10": 2.78, "HSE06-D3(BJ)": 2.65, "rev-vdW-DF2": 2.44, "RPBE": 2.36, "ωB97M-V on a cluster": 2.89}, {"member": "at the two atoms of one dimer (Si–F and Ge–H)", "r²SCAN+rVV10": 2.55, "HSE06-D3(BJ)": 2.51, "rev-vdW-DF2": 2.29, "RPBE": 2.34, "ωB97M-V on a cluster": 2.64}], "agreement": {"margin": 0.03, "all methods but RPBE and ωB97M-V on a cluster": {"on_each_member's_sign": {"agree": 3, "disagree": 0}, "on_each_pair's_order": {"agree": 3, "disagree": 0}}, "all methods": {"on_each_member's_sign": {"agree": 3, "disagree": 0}, "on_each_pair's_order": {"agree": 2, "disagree": 0, "too_close_to_tell": 1}}, "HSE06-D3(BJ) against r²SCAN+rVV10": {"on_each_member's_sign": {"agree": 3, "disagree": 0}, "on_each_pair's_order": {"agree": 3, "disagree": 0}, "mean_difference": -0.0533, "mean_absolute_difference_as_percent_of_the_mean_size": 2.2, "mean_absolute_difference_in_changes_between_members_as_percent_of_their_mean_size": 33.3}, "rev-vdW-DF2 against r²SCAN+rVV10": {"on_each_member's_sign": {"agree": 3, "disagree": 0}, "on_each_pair's_order": {"agree": 3, "disagree": 0}, "mean_difference": -0.32, "mean_absolute_difference_as_percent_of_the_mean_size": 11.6, "mean_absolute_difference_in_changes_between_members_as_percent_of_their_mean_size": 23.8}, "RPBE against r²SCAN+rVV10": {"on_each_member's_sign": {"agree": 3, "disagree": 0}, "on_each_pair's_order": {"agree": 2, "disagree": 0, "too_close_to_tell": 1}, "mean_difference": -0.297, "mean_absolute_difference_as_percent_of_the_mean_size": 10.7, "mean_absolute_difference_in_changes_between_members_as_percent_of_their_mean_size": 50.0}, "ωB97M-V on a cluster against r²SCAN+rVV10": {"on_each_member's_sign": {"agree": 3, "disagree": 0}, "on_each_pair's_order": {"agree": 3, "disagree": 0}, "mean_difference": 0.13, "mean_absolute_difference_as_percent_of_the_mean_size": 4.7, "mean_absolute_difference_in_changes_between_members_as_percent_of_their_mean_size": 23.8}}}, {"quantity": "the largest rise on the whole way from the reactants to the products, any desorption included, in eV", "methods_and_checks": ["Plane-wave PAW DFT on slabs in VASP 6.6.1, with no zero-point terms. A learned potential proposed the structures, r²SCAN+rVV10 converged them, and any other method is a single point on those. This sort of step missed our check against measurements. Against 6 measured barriers to the desorption of H₂ from Si, Ge and diamond, and of HCl and HBr from Ge, with zero-point terms added and the lowest of our mechanisms for each, r²SCAN+rVV10 was off by 0.33 eV on average (15% of their mean size), and too high in 4. On the same structures the error was 0.34 eV (15%) in HSE06-D3(BJ), 0.43 eV (19%) in rev-vdW-DF2, 0.49 eV (21%) in RPBE. Of 8 differences over 0.3 eV between those cases, r²SCAN+rVV10 had the right sign in 8, and was off by 0.63 eV (39%) on average. Most of the references rest on desorption peaks with an assumed prefactor, and are uncertain by about 15%. The largest misses, on diamond, are each for one mechanism. These checks, and any counts of repeated searches, are from calculations in our DFT code, another code. On our DFT code's structures for 81 cases, VASP's barriers and energies differed from that code's by a mean 0.016 eV in r²SCAN+rVV10 (1.4% of their mean size), by 0.009 eV or less in HSE06-D3(BJ) and RPBE (under 1%), and by 0.031 eV in rev-vdW-DF2 (3%). In the 38 quickest of 64 cases that were repeated whole, r²SCAN+rVV10's values differed by a median 0.013 eV (1%). But three of those searches ended with another path or site, and had values up to fourfold, or 1.5 eV, apart. RPBE has no dispersion term, so can put a state that dispersion binds, as it does a large adsorbed molecule, far too high. The methods' agreement is therefore also counted without it. A value “on a cluster” is a hybrid's on the slab, corrected to the named method on a cluster that is cut from it, and so isn't independent of that hybrid's."], "members": [{"member": "at facing atoms of two dimer rows (Si–F and Ge–H)", "note": "Its own record lists a doubt.", "r²SCAN+rVV10": 3.07, "HSE06-D3(BJ)": 2.98, "rev-vdW-DF2": 2.96, "RPBE": 2.71}, {"member": "at neighbouring atoms of two dimers in one row (Si–F and Ge–H)", "note": "Its own record lists a doubt.", "r²SCAN+rVV10": 3.03, "HSE06-D3(BJ)": 2.9, "rev-vdW-DF2": 2.88, "RPBE": 2.61}, {"member": "at the two atoms of one dimer (Si–F and Ge–H)", "r²SCAN+rVV10": 2.87, "HSE06-D3(BJ)": 2.7, "rev-vdW-DF2": 2.52, "RPBE": 2.34, "ωB97M-V on a cluster": 2.9}], "agreement": {"margin": 0.03, "all methods but RPBE and ωB97M-V on a cluster": {"on_each_member's_sign": {"agree": 3, "disagree": 0}, "on_each_pair's_order": {"agree": 3, "disagree": 0}}, "all methods": {"on_each_member's_sign": {"agree": 3, "disagree": 0}, "on_each_pair's_order": {"agree": 3, "disagree": 0}}, "HSE06-D3(BJ) against r²SCAN+rVV10": {"on_each_member's_sign": {"agree": 3, "disagree": 0}, "on_each_pair's_order": {"agree": 3, "disagree": 0}, "mean_difference": -0.13, "mean_absolute_difference_as_percent_of_the_mean_size": 4.3, "mean_absolute_difference_in_changes_between_members_as_percent_of_their_mean_size": 40.0}, "rev-vdW-DF2 against r²SCAN+rVV10": {"on_each_member's_sign": {"agree": 3, "disagree": 0}, "on_each_pair's_order": {"agree": 3, "disagree": 0}, "mean_difference": -0.203, "mean_absolute_difference_as_percent_of_the_mean_size": 6.8, "mean_absolute_difference_in_changes_between_members_as_percent_of_their_mean_size": 120.0}, "RPBE against r²SCAN+rVV10": {"on_each_member's_sign": {"agree": 3, "disagree": 0}, "on_each_pair's_order": {"agree": 3, "disagree": 0}, "mean_difference": -0.437, "mean_absolute_difference_as_percent_of_the_mean_size": 14.6, "mean_absolute_difference_in_changes_between_members_as_percent_of_their_mean_size": 85.0}}}, {"quantity": "the reaction energy, in eV", "methods_and_checks": ["Plane-wave PAW DFT on slabs in VASP 6.6.1, with no zero-point terms. A learned potential proposed the structures, r²SCAN+rVV10 converged them, and any other method is a single point on those. This sort of step missed our check against measurements. Against 6 measured barriers to the desorption of H₂ from Si, Ge and diamond, and of HCl and HBr from Ge, with zero-point terms added and the lowest of our mechanisms for each, r²SCAN+rVV10 was off by 0.33 eV on average (15% of their mean size), and too high in 4. On the same structures the error was 0.34 eV (15%) in HSE06-D3(BJ), 0.43 eV (19%) in rev-vdW-DF2, 0.49 eV (21%) in RPBE. Of 8 differences over 0.3 eV between those cases, r²SCAN+rVV10 had the right sign in 8, and was off by 0.63 eV (39%) on average. Most of the references rest on desorption peaks with an assumed prefactor, and are uncertain by about 15%. The largest misses, on diamond, are each for one mechanism. These checks, and any counts of repeated searches, are from calculations in our DFT code, another code. On our DFT code's structures for 81 cases, VASP's barriers and energies differed from that code's by a mean 0.016 eV in r²SCAN+rVV10 (1.4% of their mean size), by 0.009 eV or less in HSE06-D3(BJ) and RPBE (under 1%), and by 0.031 eV in rev-vdW-DF2 (3%). In the 38 quickest of 64 cases that were repeated whole, r²SCAN+rVV10's values differed by a median 0.013 eV (1%). But three of those searches ended with another path or site, and had values up to fourfold, or 1.5 eV, apart. RPBE has no dispersion term, so can put a state that dispersion binds, as it does a large adsorbed molecule, far too high. The methods' agreement is therefore also counted without it. A value “on a cluster” is a hybrid's on the slab, corrected to the named method on a cluster that is cut from it, and so isn't independent of that hybrid's."], "members": [{"member": "at facing atoms of two dimer rows (Si–F and Ge–H)", "note": "Its own record lists a doubt.", "r²SCAN+rVV10": 3.07, "HSE06-D3(BJ)": 2.94, "rev-vdW-DF2": 2.96, "RPBE": 2.67}, {"member": "at neighbouring atoms of two dimers in one row (Si–F and Ge–H)", "note": "Its own record lists a doubt.", "r²SCAN+rVV10": 3.03, "HSE06-D3(BJ)": 2.9, "rev-vdW-DF2": 2.88, "RPBE": 2.61}, {"member": "at the two atoms of one dimer (Si–F and Ge–H)", "r²SCAN+rVV10": 2.87, "HSE06-D3(BJ)": 2.7, "rev-vdW-DF2": 2.52, "RPBE": 2.27, "ωB97M-V on a cluster": 2.9}], "agreement": {"margin": 0.03, "all methods but RPBE and ωB97M-V on a cluster": {"on_each_member's_sign": {"agree": 3, "disagree": 0}, "on_each_pair's_order": {"agree": 3, "disagree": 0}}, "all methods": {"on_each_member's_sign": {"agree": 3, "disagree": 0}, "on_each_pair's_order": {"agree": 3, "disagree": 0}}, "HSE06-D3(BJ) against r²SCAN+rVV10": {"on_each_member's_sign": {"agree": 3, "disagree": 0}, "on_each_pair's_order": {"agree": 3, "disagree": 0}, "mean_difference": -0.143, "mean_absolute_difference_as_percent_of_the_mean_size": 4.8, "mean_absolute_difference_in_changes_between_members_as_percent_of_their_mean_size": 20.0}, "rev-vdW-DF2 against r²SCAN+rVV10": {"on_each_member's_sign": {"agree": 3, "disagree": 0}, "on_each_pair's_order": {"agree": 3, "disagree": 0}, "mean_difference": -0.203, "mean_absolute_difference_as_percent_of_the_mean_size": 6.8, "mean_absolute_difference_in_changes_between_members_as_percent_of_their_mean_size": 120.0}, "RPBE against r²SCAN+rVV10": {"on_each_member's_sign": {"agree": 3, "disagree": 0}, "on_each_pair's_order": {"agree": 3, "disagree": 0}, "mean_difference": -0.473, "mean_absolute_difference_as_percent_of_the_mean_size": 15.8, "mean_absolute_difference_in_changes_between_members_as_percent_of_their_mean_size": 100.0}}}]}